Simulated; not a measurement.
{"formula": "K2CrS4", "space_group": "Pnma", "property": "orbital make-up of the electronic states", "method": {"name": "r²SCAN+rVV10, with Löwdin's projections of the states", "program": "our DFT code", "known_error": "In our tests on 61 crystals, our DFT code and VASP agreed within 0.05 eV on a centre and 1 point on a share nine times in ten, but another choice of orbitals often changes a share by 10 to 60% of itself, and typically moves a centre by 0.1 eV, or by 0.3 for an early metal's d and 0.7 for a metal's p."}, "notes": ["Our DFT code projects the states on free atoms' orbitals, made orthogonal by Löwdin's method, and our own script averages over energy, so counts and shares are approximate.", "A shell's centre is the mean energy of the middle 80% of its filled states, over all its element's atoms, and its marks are the means around their 10% and 90% points. Its count includes its share of the bonds, so a formally empty shell has one too.", "Energies are from the valence-band top, and states are counted down to −17 eV. A shell may have gaps between its marks, so its centre is a mean and needn't be a level. Weight in a distant band can pull a mark far out, and the centre too.", "The shares of the highest filled and the lowest empty state are means over any states that are degenerate with them. Those within 0.3 eV can differ, since a flatter band nearby can outweigh that state.", "The rest of the states lies in shells that aren't named, such as most elements' outer s, or in no orbital, as between the atoms. Most metals' empty p shells aren't projected on, so their neighbours' counts and shares take in part of that weight."], "caution": "The crystal's structure or ground state is in some doubt; see the notes after the results.", "structure": {"cell": {"a": 9.173, "b": 6.62, "c": 11.66}, "sites": [["K", "4c", 0.0442, 0.25, 0.16], ["K", "4c", 0.3387, 0.25, 0.8888], ["Cr", "4c", 0.2497, 0.25, 0.573], ["S", "4c", 0.2146, 0.25, 0.3979], ["S", "4c", 0.4717, 0.25, 0.6114], ["S", "8d", 0.1514, -0.0003, 0.6436]], "relaxed_in": "r²SCAN+rVV10", "starting_structure": "a calculated one from the Alexandria database"}, "values": {"filled_shells": {"K 3p": {"electrons_per_atom": 6.0, "centre_eV": -13.05, "lower_mark_eV": -13.3, "upper_mark_eV": -12.6}, "Cr 3d": {"electrons_per_atom": 5.0, "centre_eV": -3.06, "lower_mark_eV": null, "upper_mark_eV": -2.4}, "S 3p": {"electrons_per_atom": 4.6, "centre_eV": -2.18, "lower_mark_eV": -3.5, "upper_mark_eV": -0.5}}, "shares_within_0.3_eV_of_the_valence_band_top_percent": {"S 3p": 97, "Cr 3d": 2, "the rest": 1}, "shares_within_0.3_eV_of_the_conduction_band_bottom_percent": {"Cr 3d": 56, "S 3p": 38, "the rest": 7}, "shares_of_the_highest_filled_state_percent": {"S 3p": 99, "the rest": 1}, "shares_of_the_lowest_empty_state_percent": {"Cr 3d": 62, "S 3p": 29, "the rest": 10}}, "ground_state": {"method": "r²SCAN+rVV10", "program": "our DFT code", "energy_above_hull_meV_per_atom": 110, "magnetic_order": "none"}, "notes_on_the_results": {"notes": ["Part of Cr 3d lies far down, among the s bands, which pull its lower mark down to −6.1 eV, so that isn't given as a value.", "The highest energy at which K 3p holds most of the states is −12.87 eV, with no empty range between that and the next filled states.", "The remaining notes are on the crystal's structure and ground state.", "Learned potentials relaxed some other structures of this formula and put them higher, and DFT didn't calculate them, so one may still be lower.", "At its size, the gap in r²SCAN+rVV10 is typically 20 to 40% too narrow, by our tests, and can be under half the real one."]}, "run_times": {"this_property": ["Our DFT code, r²SCAN+rVV10 single point with density of states (28 atoms, 60 k-points, 270-point k-mesh for the density of states): 1.9 min on 16 vCPUs (Intel Xeon)."]}}